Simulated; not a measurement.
{"formula": "ZrMnPd6", "space_group": "P4/mmm", "property": "electric field gradients and quadrupole couplings", "method": {"name": "r²SCAN", "program": "our DFT code", "known_error": "In our tests on 74 crystals, none a known magnet or with a U, 83 quadrupole couplings lay typically 10% from the measured ones, but small ones can be far off, and in four salts with nearly degenerate d orbitals Fe's Mössbauer splittings were mostly 1.6 to 3 times too large."}, "notes": ["The gradients are for atoms at rest. Vzz is the tensor's principal value of largest size. A coupling is the size of eQVzz/h, for the isotope's tabulated quadrupole moment Q (Stone, IAEA, INDC(NDS)-0833, 2021). A site's number counts its element's sites in the structure's order.", "The gradients are those of the magnetic state, whose order, uneven filling of the orbitals or slight distortion can give a site a gradient or an asymmetry that the structure's symmetry forbids. Where it makes a site's atoms differ, the largest is given. An NQR line leaves out the hyperfine field of that order, which would split it.", "The remaining notes are on the crystal's structure and ground state.", "r²SCAN can give a metal moments that are too large, or that the real one lacks, and can choose the wrong order."], "caution": "Some of these results are doubtful; see the notes after them.", "structure": {"cell": {"a": 3.959, "c": 7.894}, "sites": [["Zr", "1a", 0, 0, 0], ["Mn", "1b", 0, 0, 0.5], ["Pd", "1c", 0.5, 0.5, 0], ["Pd", "1d", 0.5, 0.5, 0.5], ["Pd", "4i", 0, 0.5, 0.2525]], "relaxed_in": "r²SCAN", "starting_structure": "a calculated one from the Alexandria database"}, "values": {"sites": {"Zr": {"Vzz_1e21_V_per_m2": -0.67, "asymmetry": 0.0, "isotope": "91Zr", "quadrupole_coupling_size_MHz": 2.87, "highest_NQR_line_MHz": 0.862}, "Mn": {"Vzz_1e21_V_per_m2": 0.28, "asymmetry": 0.0, "Vzz_axis": "along c", "isotope": "55Mn", "quadrupole_coupling_size_MHz": 2.22, "highest_NQR_line_MHz": 0.666}, "Pd1": {"Vzz_1e21_V_per_m2": -10.9, "asymmetry": 0.0, "isotope": "105Pd", "quadrupole_coupling_size_MHz": 174, "highest_NQR_line_MHz": 52.3}, "Pd2": {"Vzz_1e21_V_per_m2": -2.67, "asymmetry": 0.0, "isotope": "105Pd", "quadrupole_coupling_size_MHz": 42.7, "highest_NQR_line_MHz": 12.8}, "Pd3": {"Vzz_1e21_V_per_m2": -6.13, "asymmetry": 0.03, "isotope": "105Pd", "quadrupole_coupling_size_MHz": 97.8, "highest_NQR_line_MHz": 29.3}}}, "ground_state": {"method": "r²SCAN", "program": "our DFT code", "energy_above_hull_meV_per_atom": 1, "magnetic_order": "antiferromagnetic", "kind_of_order_is_decided_in_this_method": false}, "notes_on_the_results": {"notes": ["At Mn, a coarser mesh of k-points changes the gradient by 7%.", "By Löwdin's projections, Mn's d orbitals hold 5.39 electrons, and dxy + dx²−y² − (dxz + dyz)/2 − dz² is +0.01, with z along the axis of Vzz. These counts move charge from anions to cations, so they compare only between sites with like neighbours, and to about 0.03 electron. A positive imbalance makes Vzz more positive, but uneven p orbitals, which aren't counted, often outweigh it.", "The gradient at Pd1, Pd2 and Pd3 is what is left of large parts that cancel. In our repeats of gradients over 0.3 × 10²¹ V/m² that passed our other checks, our DFT code's and VASP's sizes differed by over a quarter at 3 of 36 sites of Pd and 12 of 55 of Pt.", "At Zr, Pd1, Pd2 and Pd3, a coarser mesh of k-points may change the gradient by up to a quarter, or by 0.04 × 10²¹ V/m² where it is small.", "The remaining notes are on the crystal's structure and ground state.", "The magnetic order is undecided, since the lowest states are too close to rank with confidence."]}, "run_times": {"this_property": ["Our DFT code, r²SCAN single point with electric field gradients, 2 runs (16 atoms, spin-polarised): 35 s (392 k-points) and 42 s (768 k-points) on 16 vCPUs (AMD EPYC).", "Our DFT code, r²SCAN single point (16 atoms, 392 k-points, spin-polarised): 41 s on 16 vCPUs (AMD EPYC).", "Together these used 31 vCPU-minutes."]}}